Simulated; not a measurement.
{"formula": "AlOCl", "space_group": "Pca2_1", "property": "band gap", "method": {"name": "HSE06, without phonons or spin–orbit coupling, but for the values that name the coupling", "program": "dft"}, "values": {"band_gap_eV": 5.62, "gap_type": "direct", "valence_top_at": "Γ", "conduction_bottom_at": "Γ", "least_direct_gap_eV": 5.62, "band_gap_with_spin_orbit_eV": 5.61}, "structure": {"cell": {"a": 5.491, "b": 8.154, "c": 4.918}, "sites": [["Al", "4a", 0.0884, 0.0986, 0], ["O", "4a", 0.1266, 0.0405, 0.3472], ["Cl", "4a", 0.006, 0.6637, 0.3947]], "relaxed_in": "r²SCAN+rVV10", "starting_structure": "a calculated one from the Materials Cloud three-dimensional crystals database, as copied in the data set Massive Atomic Diversity"}, "ground_state": {"method": "r²SCAN+rVV10", "program": "dft", "energy_above_hull_meV_per_atom": 40, "band_gap_eV": 4.77, "magnetic_order": "none"}, "notes_on_the_results": {"notes": ["The gap with spin–orbit coupling is HSE06's, less the 0.01 eV that the coupling takes from the gap in r²SCAN on this structure.", "The remaining notes are on the crystal's structure and ground state.", "Another structure of this formula, one from the Materials Project in space group Pmmn, lies 35 meV per atom below the crystal."], "on_the_method": {"known_error": "In our tests on crystals other than halides to which it gave 4 to 6 eV, HSE06 missed 14 measured band gaps by 0.4 eV on average, nearly always too narrow, and 28 edges of absorption by as much, either way."}}, "run_times": {"this_property": ["HSE06 single point with band energies (12 atoms, 24 k-points, bands at 3 k-points): 16 s on 16 vCPUs (AMD EPYC).", "r²SCAN single point, 2 runs (12 atoms): 11 s (54 k-points) and 19 s (180 k-points) on 4 vCPUs (AMD EPYC).", "r²SCAN single point with band energies, 2 runs (12 atoms, 54 k-points): 13 s (bands at 14 k-points) and 21 s (bands at 72 k-points) on 4 vCPUs (AMD EPYC).", "r²SCAN+SOC single point with band energies (12 atoms, 54 k-points, with a search for the band edges over many further k-points): 26 s on 16 vCPUs (AMD EPYC).", "Together these used 15 vCPU-minutes.", "Of these, the runs added for a study of the band edges with spin–orbit coupling (methods run: r²SCAN, r²SCAN+SOC) used 11 vCPU-minutes.", "A calculation may also rest on runs that weren't added for it."]}}